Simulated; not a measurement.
{"title": "On bare bixbyite In₂O₃(111), MoF₆ converts the oxide: one In atom leaves with F ligands, and the rest of the reagent stays", "sort": "conversion", "process": "A model of a step in thermal atomic layer etching. Materials and reagents are varied systematically, so this pair needn't be a known or workable etch.", "surface": "bare bixbyite In₂O₃(111). The reacting atom is one of the top In atoms, chosen for its low coordination. It starts with 5 O as neighbours.", "notation": "Each energy is that of its equation's right side less the left, so it's negative where energy is released. What isn't in square brackets is a gas.", "series": [{"series": "On oxides, MoF₆ converts the oxide: a metal atom leaves with F ligands, and the rest of the reagent stays", "what_changes": "the surface", "here": "bare bixbyite In₂O₃(111)"}, {"series": "On the (111) face of a bixbyite oxide, MoF₆ converts the oxide: a metal atom leaves with F ligands, and the rest of the reagent stays", "what_changes": "the compound", "here": "In₂O₃"}, {"series": "On bare bixbyite In₂O₃(111), a reagent converts the oxide: one In atom leaves with F ligands, and the rest of the reagent stays", "what_changes": "the reagent", "here": "MoF₆"}], "method": {"slab": "The slab was cut from the bulk crystal, with 3 trilayers, of which the lowest is held. Its back is bare and relaxed. For this record DFT relaxed all but the 40 held atoms of the slab's 120 (In₄₈O₇₂), in a periodic cell of 14.32 by 14.32 Å at 120° (1.78 nm²) that is 27.5 Å high.", "dft": "Plane-wave PAW DFT in our DFT code, with a cutoff of 570 eV (around which the plane waves fade out), the Γ point alone, Gaussian smearing of 0.02 eV and a dipole correction. Each gas is one molecule in a box, at the same cutoff. Structures were converged on r²SCAN+rVV10's own forces, to 0.03 eV/Å unless a doubt says otherwise, by our optimiser, in which a learned potential only chooses the next point. Each energy is then a single point with a search for lower electronic states, magnetic ones included. The values in HSE06-D3(BJ), rev-vdW-DF2, RPBE and ωB97M-V are such single points on r²SCAN+rVV10's structures, and not those methods' own minima or saddles. RPBE has no dispersion term, so can put a state that dispersion binds, as it does a large adsorbed molecule, far too high. The values on a finer k-mesh are single points on the same structures.", "search": "Each changed surface was searched with the potential PET-MAD-S 1.6, learned from r²SCAN without spin, with D3(BJ) added, in 528 relaxations from random starts, short hot dynamics, ligands placed anew and hops of anions. Only forms in which every ligand is whole and bonded to some metal atom or the new centre, and no other metal atom has moved by over 1.6 Å, were counted. Those counts include a deeper search, from new starts and with more moves of anions, for the surface with 1 Mo in place of its In atom, and 3 F adsorbed. Molecules' shapes and spins were searched with the learned potential OrbMol-v2. DFT relaxed the lowest one or few of each, and its own lowest is given. A lower form may exist."}, "known_errors": ["This sort of step hasn't been checked against measurements on surfaces.", "A search with twice the effort and another seed led DFT to a form of one of the changed surfaces over 0.1 eV lower in 11 of 46 repeated cases (by up to 1.33 eV). Those repeats were made without any deeper search. On halides, slabs with 1.5 to 2.1 times the atoms changed 12 cases' energies by 0.076 eV on average (2.1% of their mean size), and by at most 0.22. VASP, on the same structures and where it found the same total moments, changed 26 cases' energies by 0.035 eV on average (1.3% of their mean size), and by at most 0.18. A finer k-mesh changed 24 cases' energies by 0.007 eV on average (0.2% of their mean size), and by at most 0.08.", "With two or more ligands on the atom, one search alone can miss a far lower form. ", "Molecules and crystals passed our check of the changes between like cases, against measured or tabulated enthalpies, which include the vibrations that these energies lack. r²SCAN+rVV10's mean errors, with their shares of the enthalpies' mean size, were 0.17 eV (5%) for 19 sublimations of halides, 0.10 eV (9%) for 13 gaseous dimers and adducts, 0.31 eV (33%) for 9 gas reactions that each exchange two to four F for Cl (half of it from InF₃ alone) and 0.33 eV (35%) for 4 reactions that form gaseous acetylacetonates. In the first two groups its values mostly lie above the enthalpies. On r²SCAN+rVV10's structures the four shares were 4, 8, 50 and 52% in HSE06-D3(BJ); 11, 10, 39 and 46% in rev-vdW-DF2; 43, 42, 41 and 53% in RPBE; 4, 5, 35 and 24% in ωB97M-V.", "Energies are electronic ones, extrapolated to no smearing, with no zero-point, thermal or entropy terms and no spin–orbit coupling. They hold for this slab and coverage, and the slab's size wasn't varied for this case.", "These are differences between minima. No barrier was calculated, nor any decomposition of the ligands, and each gas is the one written molecule, though some would condense or form larger ones.", "A conversion counts from the free reagent and the bare surface, so it includes the binding of all that stays. The merely adsorbed reagent may lie far lower, so a negative value doesn't show that the oxide is etched."], "values": [{"quantity": "energy of the conversion", "definition": "[the starting surface] + MoF₆ → [the surface with 1 Mo in place of its In atom, and 3 F adsorbed] + InF₃", "eV": {"r²SCAN+rVV10": -0.95, "HSE06-D3(BJ)": -1.21, "rev-vdW-DF2": -0.83, "RPBE": -0.98, "ωB97M-V": -1.43, "r²SCAN+rVV10 on a finer k-mesh": -0.92}, "agreement": "The 4 methods with dispersion agree on the sign, and span 0.60 eV, or 63% of r²SCAN+rVV10's value. RPBE, without dispersion, has the same sign as r²SCAN+rVV10."}], "notes": ["HSE06-D3(BJ)'s values are less sure, since the program warned of the surface with 1 Mo in place of its In atom, and 3 F adsorbed (dispersion reference change).", "D3's coefficients for Mo switch near these structures, by a step of about 0.14 eV for each such atom, so HSE06-D3(BJ)'s values, and any that build on them, are less sure."], "states": {"about": "All of these are r²SCAN+rVV10's, unless a key names another method. An atom's number is its place in the cell, and a bonded neighbour is any atom within about 1.3 times the sum of the covalent radii. A slab's gap and edges are those of the whole thin slab at its k-points, surface states and underside included, so they aren't the material's own. Where a molecule has no bound empty level, its LUMO is a state of its box. The dipole is the whole cell's, and is positive where its positive end is on top. Numbers differ from state to state. Positions are those of the reacting atom, its ligands and their bonded neighbours, or of the atoms around a vacancy, with the vacuum along +z.", "each": [{"state": "the starting surface", "formula": "In₄₈O₇₂", "bonded_neighbours_Å": {"In107": "O116 2.10, O78 2.13, O109 2.13, O110 2.15, O89 2.30"}, "bonds_that_tie_it_to_the_surface_Å": {"In107": [2.1, 2.13, 2.13, 2.15, 2.3]}, "bader_charges_e": {"In107": 1.91}, "gap_eV": {"r²SCAN+rVV10": 1.42, "HSE06-D3(BJ)": 2.39}, "band_edges_from_the_vacuum_eV": {"r²SCAN+rVV10": {"highest_filled": -6.51, "lowest_empty": -5.09}, "HSE06-D3(BJ)": {"highest_filled": -7.19, "lowest_empty": -4.8}}, "dipole_e_Å": 0.0, "positions_Å": "O78 5.51 3.12 10.99; O89 3.23 4.23 12.35; In107 5.17 3.21 13.09; O109 6.97 2.15 13.48; O110 5.53 5.29 13.48; O116 3.66 1.83 13.58"}, {"state": "MoF₆", "formula": "MoF₆", "bonded_neighbours_Å": {"Mo1": "F5 1.83, F4 1.83, F7 1.83, F3 1.83, F6 1.83, F2 1.83"}, "bader_charges_e": {"Mo1": 3.25, "F7": -0.54}}, {"state": "the surface with 1 Mo in place of its In atom, and 3 F adsorbed", "formula": "In₄₇MoO₇₂F₃", "other_starts_relaxed_by_dft_lie_higher_by_eV": [0.13, 0.13, 0.26], "bonded_neighbours_Å": {"Mo120": "O115 1.76, O108 1.80, O109 1.83, O78 1.84, O89 2.28"}, "bonds_that_tie_it_to_the_surface_Å": {"Mo120": [1.8, 1.83, 1.84, 2.28]}, "ligands'_bonds_to_metal_atoms_Å": ["F: F121–In102 2.19, F121–In105 2.21", "F: F122–In101 2.21, F122–In107 2.27", "F: F123–In99 2.15, F123–In103 2.35"], "bader_charges_e": {"Mo120": 2.75, "F121": -0.77, "F122": -0.79, "F123": -0.78, "sum over the ligands": -2.34}, "gap_eV": {"r²SCAN+rVV10": 1.34, "HSE06-D3(BJ)": 2.31}, "band_edges_from_the_vacuum_eV": {"r²SCAN+rVV10": {"highest_filled": -6.93, "lowest_empty": -5.6}, "HSE06-D3(BJ)": {"highest_filled": -7.66, "lowest_empty": -5.35}}, "dipole_e_Å": -0.59, "positions_Å": "O78 5.64 3.00 11.17; O89 3.41 4.03 12.13; In99 7.39 -0.20 12.95; In101 10.68 6.37 12.97; In102 3.38 6.08 12.91; In103 10.94 0.14 13.20; In105 1.77 2.98 13.10; In107 8.74 9.41 13.18; O108 6.96 2.59 13.50; O109 5.47 5.00 13.45; O115 4.20 2.13 13.67; Mo120 5.37 3.24 12.97; F121 2.25 4.80 14.28; F122 10.19 8.07 14.30; F123 8.99 -0.58 14.32"}, {"state": "InF₃", "formula": "InF₃", "bonded_neighbours_Å": {"In1": "F4 1.92, F3 1.92, F2 1.92"}, "bader_charges_e": {"In1": 2.05, "F2": -0.68, "F3": -0.68, "F4": -0.68}, "homo_lumo_gap_eV": {"r²SCAN+rVV10": 5.51, "HSE06-D3(BJ)": 6.92}, "positions_Å": "In1 8.19 8.15 8.05; F2 9.16 8.44 6.41; F3 6.85 6.77 8.14; F4 8.56 9.23 9.59"}]}, "run_times": ["r²SCAN+rVV10 relaxation in our DFT code, with the learned potential PET-MAD choosing the steps, 5 runs (120 to 123 atoms): 43 to 280 s each on 16 vCPUs (AMD EPYC, Intel Xeon).", "r²SCAN+rVV10 single point in our DFT code, with a search for lower electronic states, 7 runs (120 to 123 atoms): 70 to 539 s each on 16 vCPUs (AMD EPYC, Intel Xeon).", "search for low forms with the learned potential PET-MAD and D3(BJ), 3 runs (122 to 123 atoms): 1,758 to 3,119 s each on 16 vCPUs (AMD EPYC, Intel Xeon).", "search for low forms with the learned potential PET-MAD and D3(BJ), 2 runs (120 to 122 atoms): 1,525 to 2,192 s each on 32 vCPUs (AMD EPYC).", "rev-vdW-DF2 single point in our DFT code, with a search for lower electronic states, 2 runs (120 to 123 atoms): 56 to 70 s each on 16 vCPUs (AMD EPYC).", "RPBE single point in our DFT code, with a search for lower electronic states, 2 runs (120 to 123 atoms): 35 to 53 s each on 16 vCPUs (AMD EPYC).", "HSE06-D3(BJ) single point in our DFT code, with a search for lower electronic states (120 atoms): 15 s on one H100.", "ωB97M-V single point in our DFT code, with a search for lower electronic states (120 atoms): 31 s on one H200.", "search for a molecule's low forms with the learned potential OrbMol-v2, 2 runs (4 to 7 atoms): 17 to 20 s each on 8 vCPUs (AMD EPYC, Intel Xeon).", "r²SCAN+rVV10 relaxation of a molecule in our DFT code, with the learned potential OrbMol-v2 choosing the steps, 2 runs (4 to 7 atoms): 20 to 21 s each on 16 vCPUs (AMD EPYC).", "r²SCAN+rVV10 single point of a molecule in our DFT code, with a search for lower electronic states, 4 runs (4 to 7 atoms): 34 to 55 s each on 8 vCPUs (AMD EPYC, Intel Xeon).", "rev-vdW-DF2 single point of a molecule in our DFT code, with a search for lower electronic states, 2 runs (4 to 7 atoms): 20 to 21 s each on 8 vCPUs (AMD EPYC).", "RPBE single point of a molecule in our DFT code, with a search for lower electronic states, 2 runs (4 to 7 atoms): 11 to 12 s each on 8 vCPUs (AMD EPYC).", "HSE06-D3(BJ) single point of a molecule in our DFT code, with a search for lower electronic states (7 atoms): 9 s on one H200.", "ωB97M-V single point of a molecule in our DFT code, with a search for lower electronic states (7 atoms): 19 s on one H200.", "HSE06-D3(BJ) single point in our DFT code, with a search for lower electronic states (123 atoms): 803 s on 16 vCPUs (Intel Xeon).", "ωB97M-V single point in our DFT code, with a search for lower electronic states (123 atoms): 1,328 s on 16 vCPUs (AMD EPYC).", "HSE06-D3(BJ) single point of a molecule in our DFT code, with a search for lower electronic states (4 atoms): 23 s on 8 vCPUs (AMD EPYC).", "ωB97M-V single point of a molecule in our DFT code, with a search for lower electronic states (4 atoms): 58 s on 8 vCPUs (AMD EPYC)."]}